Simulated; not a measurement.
{"formula": "MgNi4O8", "space_group": "R-3m", "property": "lattice thermal conductivity", "of": {"temperature_K": 300}, "method": {"name": "the phonons' Boltzmann equation with three-phonon, four-phonon and isotope scattering but none by spins, and wave-like tunnelling between branches, on forces from r²SCAN+U", "program": "The DFT code, phono3py 4.13 and FourPhonon 1.3, with our own scripts for the force constants", "known_error": "In our test of r²SCAN near 300 K on 44 crystals that are bonded in three dimensions, it lay typically 13% above single crystals' measured values and 50% above polycrystals', and one in ten was off by a factor of 2. None of those was a metal or a magnet, or held hydrogen."}, "notes": ["The crystal is taken as perfectly ordered, and any mixing of its elements on one kind of site, as in a solid solution, would usually lower the conductivity, and greatly if their masses differ widely.", "The conductivity is a mean over directions, for the perfect lattice as it is at 0 K, whether or not that survives to this temperature.", "The force constants were fitted to the forces in 46 randomly displaced supercells, with Born charges found by perturbation theory with PBEsol+U, on the crystal as relaxed in that, with a U of 6.2 eV on Ni.", "The forces are those of the antiferromagnetic state that was calculated, at 0 K. Heat that the spins carry is left out, and so is their scattering of phonons. That scattering would lower the lattice's part, above all where the spins are disordered. In our test at 300 K, MnF₂, MnO and MnTe, and NiO and Fe₂O₃ with a U, came out at 0.7 to 1.4 times their measured conductivities, but Cr₂O₃ at 3.4 times.", "The strongest bonds set the cubic forces' share, which says little of a loosely held atom.", "The carriers' medians are weighted by the heat that each mode carries, and that of the free path needn't be the product of the other two. These medians follow whichever modes still carry the heat, so more scattering can raise them.", "The carriers' speed along a direction is only its part that way, and the figures that name no direction are of the mean.", "Branches are counted from the lowest at each wavevector.", "The phonons' mesh has 729 wavevectors, and a listed mode's share of the heat is that of all its equivalent wavevectors together. The modes nearest Γ also stand for the longer waves that the mesh misses, so their shares, and those of the lowest frequencies, depend on the mesh.", "Tunnelling between branches is in the conductivity, and is left out of the shares of the heat and of the medians.", "The grains' walls are taken to scatter every phonon. The values by axis within one grain have the bulk crystal's tunnelling.", "An element's sites are numbered in the order in which the structure lists them.", "The heat capacity and the diffusivity too are the vibrations' alone.", "Wavevectors q are in the reciprocal axes of the conventional cell.", "The remaining notes are on the crystal's structure and ground state.", "In our tests on oxides of divalent Mn or Ni, the gap in r²SCAN with a U was mostly too narrow, by up to 1.8 eV.", "r²SCAN+U can choose the wrong magnetic order, or give one to a crystal that really has none."], "values": {"conductivity_W_per_m_K": 31, "conductivity_by_axis_W_per_m_K": {"a": 39, "b": 39, "c": 16}, "isotopically_pure_conductivity_W_per_m_K": 32, "conductivity_in_100_nm_grains_W_per_m_K": 15, "conductivity_by_axis_within_one_100_nm_grain_W_per_m_K": {"a": 20, "b": 20, "c": 7.0}, "frequency_below_which_heat_is_carried_in_100_nm_grains_cm-1": {"50%": 131, "90%": 339}, "percent_of_heat_by_the_lowest_three_branches_in_100_nm_grains": 69, "lattice_thermal_diffusivity_mm2_per_s": 11, "isochoric_heat_capacity_MJ_per_m3_K": 2.76, "heat_carriers": {"median_free_path_nm": 100, "median_speed_km_per_s": 4.3, "median_lifetime_ps": 20, "percent_of_heat_capacity_that_carries_half_the_heat": 1.3}, "heat_carriers_along_the_best_direction": {"median_speed_km_per_s": 3.6, "median_lifetime_ps": 19, "percent_of_heat_capacity_that_carries_half_the_heat": 0.85}, "heat_carriers_along_the_worst_direction": {"median_speed_km_per_s": 2.6, "median_lifetime_ps": 32, "percent_of_heat_capacity_that_carries_half_the_heat": 0.37}, "frequency_below_which_heat_is_carried_cm-1": {"50%": 96, "90%": 239}, "percent_of_heat_by_frequency_cm-1": {"0 to 50": 17, "50 to 100": 34, "100 to 150": 24, "150 to 200": 10, "200 to 250": 5, "250 to 300": 3, "300 to 350": 2, "over 350": 4}, "percent_of_heat_by_branch": {"1": 19, "2": 33, "3": 31, "4": 2, "5": 2, "6": 2, "7 to 39": 11}, "modes_that_carry_the_most_heat": [{"branch": 3, "at": "q = (1/9, 0, 0)", "equivalent_wavevectors": 6, "frequency_cm-1": 61, "speed_km_per_s": 7.9, "lifetime_ps": 82, "percent_of_heat": 7.2}, {"branch": 2, "at": "q = (1/9, 0, 0)", "equivalent_wavevectors": 6, "frequency_cm-1": 37, "speed_km_per_s": 4.9, "lifetime_ps": 120, "percent_of_heat": 4.2}, {"branch": 3, "at": "q = (1/9, 0, 1/3)", "equivalent_wavevectors": 6, "frequency_cm-1": 70, "speed_km_per_s": 6.9, "lifetime_ps": 57, "percent_of_heat": 3.5}, {"branch": 2, "at": "q = (0, 1/9, 1/3)", "equivalent_wavevectors": 6, "frequency_cm-1": 44, "speed_km_per_s": 4.4, "lifetime_ps": 130, "percent_of_heat": 3.2}, {"branch": 3, "at": "q = (0, 1/9, 1/3)", "equivalent_wavevectors": 6, "frequency_cm-1": 71, "speed_km_per_s": 7.0, "lifetime_ps": 34, "percent_of_heat": 2.1}, {"branch": 1, "at": "q = (0, 1/9, 1/3)", "equivalent_wavevectors": 6, "frequency_cm-1": 43, "speed_km_per_s": 4.0, "lifetime_ps": 100, "percent_of_heat": 2.1}, {"branch": 3, "at": "q = (1/9, 1/9, 1/3)", "equivalent_wavevectors": 12, "frequency_cm-1": 109, "speed_km_per_s": 7.0, "lifetime_ps": 18, "percent_of_heat": 1.8}, {"branch": 3, "at": "q = (0, 0, 1/3)", "equivalent_wavevectors": 2, "frequency_cm-1": 45, "speed_km_per_s": 5.7, "lifetime_ps": 96, "percent_of_heat": 1.7}], "heat_capacity_weighted_anharmonic_linewidth_percent_of_frequency": 0.58, "cubic_forces_at_classical_thermal_displacements_percent_of_harmonic": 13, "four_phonon_percent_of_heat_carrying_phonons_scattering": 3, "tunnelling_percent_of_conductivity": 1}, "structure": {"cell": {"a": 5.657, "c": 14.46}, "sites": [["Mg", "3a", 0, 0, 0], ["Ni", "3b", 0, 0, 0.5], ["Ni", "9e", 0.5, 0, 0], ["O", "6c", 0, 0, 0.2679], ["O", "18h", 0.1535, 0.8465, 0.5972]], "relaxed_in": "r²SCAN+U (U = 2.4 eV on Ni)", "starting_structure": "a calculated one from the Materials Project"}, "ground_state": {"method": "r²SCAN+U", "program": "dft", "energy_above_hull_meV_per_atom": 57, "magnetic_order": "antiferromagnetic"}, "notes_on_the_results": {"notes": ["The conductivity would be 3% higher without four-phonon scattering, and unchanged in the relaxation-time approximation.", "Our own correction for the longest sound waves, which phono3py's mesh samples poorly, gives 12% of the conductivity.", "By the fitted force constants, the lowest optical mode at Γ is 186 cm⁻¹, moving the atoms mostly perpendicular to c, with 88% of its kinetic energy on Ni (64% on Ni1 and 24% on Ni2) and 11% on O; and the lowest mode of the waves that double the cell, at q = (0, 0, 3/2), is 72 cm⁻¹, moving the atoms mostly perpendicular to c, with 57% of its kinetic energy on Ni (57% on Ni2) and 37% on O (25% on O2 and 12% on O1).", "A separate calculation of its harmonic spectrum, by frozen waves, found no imaginary mode at its own wavevectors."]}, "run_times": {"this_property": ["Drawing of randomly displaced supercells: 3 s on 4 vCPUs (AMD EPYC).", "r²SCAN+U single point, 50 runs (spin-polarised): from 35 s (78 atoms, 2×2×2 k-mesh) to 4.6 min (130 atoms, 12 k-points) on 16 vCPUs (AMD EPYC), summing to 88 min.", "PBEsol+U single point (26 atoms, 32 k-points, spin-polarised): 26 s on 4 vCPUs (AMD EPYC).", "PBEsol+U single point (26 atoms, 196 k-points, spin-polarised): 23 s on 16 vCPUs (AMD EPYC).", "PBEsol+U relaxation (26 atoms, 32 k-points, spin-polarised, 5 steps): 11 s on 16 vCPUs (AMD EPYC).", "PBEsol+U single point with band energies, 2 runs (26 atoms, 196 k-points, spin-polarised): 23 s (bands at 26 k-points) and 26 s (bands at 47 k-points) on 16 vCPUs (AMD EPYC).", "PBEsol+U DFPT permittivity and Born charges with their ground state (26 atoms, 108 k-points, 144-point k-mesh for the field's response in a reduced basis, spin-polarised): 8.2 min on 16 vCPUs (AMD EPYC).", "phono3py and FourPhonon, phonon Boltzmann transport with three-phonon scattering and randomly sampled four-phonon processes, after a fit of force constants to given forces (13 atoms, 729 three-phonon q-points): 4.2 min on 16 vCPUs (AMD EPYC).", "Together these used 27 vCPU-hours."]}}